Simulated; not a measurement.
{"formula": "Li3GaN2", "space_group": "Ia-3", "property": "electronic permittivity and Born charges", "method": {"name": "HSE06 perturbation theory, with the ions held, on the structure from r²SCAN", "program": "dft", "known_error": "In our tests of HSE06 on 19 crystals without moments, the electronic permittivity was typically 2% from the measured one, and at worst 35% too low."}, "notes": ["The indices and the reflectance, at normal incidence, hold well below the gap and above the vibrations, and the polarisability is by Clausius and Mossotti's relation.", "Tensors have x along a and y in the plane of a and b, and a Born tensor is that of the atom at its site's listed position, with a row for each direction of the field. An element's sites are numbered in the structure's order.", "The structure's stability wasn't tested in HSE06.", "The remaining notes are on the crystal's structure and ground state.", "The gap in r²SCAN is typically 20 to 30% too narrow, by our tests."], "structure": {"cell": {"a": 9.559}, "sites": [["Li", "48e", 0.1147, 0.1464, 0.3776], ["Ga", "16c", 0.118, 0.118, 0.118], ["N", "8a", 0, 0, 0], ["N", "24d", 0.2274, 0, 0.25]], "relaxed_in": "r²SCAN", "starting_structure": "a measured one from the Crystallography Open Database"}, "values": {"electronic_permittivity": 4.58, "refractive_index": 2.14, "principal_refractive_indices": [2.141, 2.141, 2.141], "birefringence": 0.0, "reflectance_below_the_gap": 0.132, "electronic_polarisability_Å3_per_formula_unit": 7.09, "electronic_permittivity_tensor": [[4.58, 0, 0], [0, 4.58, 0], [0, 0, 4.58]], "born_charges_e": [{"site": "Li", "mean": 0.88, "tensor": [[0.77, 0.06, 0.09], [0.05, 0.92, 0.05], [0.09, -0.06, 0.95]]}, {"site": "Ga", "mean": 2.55, "tensor": [[2.55, 0.3, -0.19], [-0.19, 2.55, 0.3], [0.3, -0.19, 2.55]]}, {"site": "N1", "mean": -2.62, "tensor": [[-2.62, -0.58, -0.38], [-0.38, -2.62, -0.58], [-0.58, -0.38, -2.62]]}, {"site": "N2", "mean": -2.58, "tensor": [[-2.44, 0, 0], [0, -2.54, 0.31], [0, 0.61, -2.75]]}]}, "ground_state": {"method": "r²SCAN", "program": "dft", "energy_above_hull_meV_per_atom": 0, "magnetic_order": "none"}, "run_times": {"this_property": ["HSE06 single point (48 atoms, 2×2×2 k-mesh): 16 s on 16 vCPUs (AMD EPYC).", "HSE06 DFPT permittivity and Born charges with their ground state (48 atoms, 2×2×2 k-mesh, further k-points of its own for the field's response): 69 s on 16 vCPUs (AMD EPYC).", "Together these used 23 vCPU-minutes."]}}